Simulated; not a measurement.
{"formula": "IrPS", "space_group": "P2_13", "property": "point defect", "of": {"defect": "S vacancy"}, "method": {"name": "DD-RSH-CAM supercell at one k-point, with the atoms held where r²SCAN left them after a search in PBEsol, and corrected for its size", "program": "VASP 6.6.1, with our DFT code for the band gap and the permittivities, our DFT code for the search for higher spins, and pydefect 0.10.1 for the correction", "known_error": "Seven anion vacancies' levels were 0.2 eV from measured ones on average."}, "notes": ["The remaining notes are on the crystal's structure and ground state.", "The gap in r²SCAN is typically 20 to 30% too narrow, by our tests."], "caution": "Some of these results are doubtful; see the notes after them.", "structure": {"cell": {"a": 5.667}, "sites": [["Ir", "4a", 0.2562, 0.2562, 0.2562], ["P", "4a", 0.8616, 0.8616, 0.8616], ["S", "4a", 0.64, 0.64, 0.64]], "relaxed_in": "r²SCAN", "starting_structure": "a calculated one from the Materials Project"}, "values": {"host_band_gap_eV": 2.52, "stable_charges": null, "transition_levels": [{"charges": "+2/+1", "above_valence_band_eV": 0.66, "below_conduction_band_eV": 1.86}, {"charges": "+1/0", "above_valence_band_eV": 0.8, "below_conduction_band_eV": 1.72}, {"charges": "0/-1", "above_valence_band_eV": 2.0, "below_conduction_band_eV": 0.52}, {"charges": "-1/-2", "above_valence_band_eV": null, "below_conduction_band_eV": null}]}, "ground_state": {"method": "r²SCAN", "program": "our DFT code", "energy_above_hull_meV_per_atom": 14, "magnetic_order": "none"}, "notes_on_the_results": {"notes": ["Charges from +2 to −4 were calculated, in a supercell of 48 atoms whose images lie 9.8 Å apart. There, at one mean-value k-point, away from Γ, VASP relaxed 22 defect structures with PBEsol, and then, with r²SCAN, the best at each charge that the defect held. A relaxation stops, often at its first step in the second functional, once it is predicted to gain under 4 meV more in the first or 8 meV in the second, and that gain is counted. One that runs out of steps may have up to 50 meV left. The size correction (after Kumagai and Oba) uses a static permittivity of 15.6.", "VASP then ran DD-RSH-CAM on six of the defect's structures and on the perfect cell, with the atoms held. Those are the states that were stable in r²SCAN or might become so, and the hybrid hasn't tested any other charge. The valence-band top is the perfect cell's highest level, moved by r²SCAN's step from its k-point to the true top, and the gap of 2.5 eV is DD-RSH-CAM's by our DFT code. These values leave out spin–orbit coupling, which narrows the ground state's gap by 0.06 eV. DD-RSH-CAM's share of exact exchange falls from 100% at short range to 8% at long range, which is the inverse of the crystal's electronic permittivity, and is half way between at 0.3 Å. Where a band edge is made of d levels whose shell isn't full, DD-RSH-CAM's gap can be far too wide: by 1 to 3 eV in the monoxides from MnO to NiO (Liu et al., 2020, J. Phys.: Condens. Matter 32, 015502). In our tests it is 0.7 eV too wide in TiO₂, whose shell is empty, and in LiCoO₂, whose cobalt has no moment, it is 6.5 eV where HSE06 gives 4.2.", "The level (+2/+1) lies 0.66 eV above the valence-band top and 1.86 eV below the conduction-band bottom. (+1/0) lies 0.80 eV above the valence-band top and 1.72 eV below the conduction-band bottom. (0/−1) lies 2.00 eV above the valence-band top and 0.52 eV below the conduction-band bottom.", "At a charge of 0, its nearest P (at first 2.18 Å away) moves about 0.25 Å inwards, and its 3 nearest Ir (at first 2.41 Å away) move about 0.05 Å outwards. At a charge of −1, with one unpaired electron and 45% of the atoms' spin on one Ir and one P, its nearest P (at first 2.18 Å away) moves about 0.25 Å inwards, and its 3 nearest Ir (at first 2.41 Å away) move by under 0.05 Å on average. At a charge of +1, with one unpaired electron and 69% of the atoms' spin on one P and three Ir, its nearest P (at first 2.18 Å away) moves about 0.05 Å inwards, and its 3 nearest Ir (at first 2.41 Å away) move about 0.05 Å outwards. At a charge of −2, its nearest P (at first 2.18 Å away) moves about 0.25 Å inwards, and its 3 nearest Ir (at first 2.41 Å away) move about 0.05 Å outwards. At a charge of +2, its nearest P (at first 2.18 Å away) moves about 0.2 Å outwards, and its 3 nearest Ir (at first 2.41 Å away) move about 0.1 Å outwards.", "Where a closed shell's last filled and first empty orbitals lay close in energy and were at least partly localised, our DFT code relaxed it in r²SCAN both without spin and as a triplet. For the charge of −2, where they lay 0.34 eV apart, the triplet lies 0.11 eV higher than the closed shell. So the spin at −2 is unsure in r²SCAN. Our DFT code then ran DD-RSH-CAM on both spins, each held at its own structure in r²SCAN. In DD-RSH-CAM the triplet at −2 is 0.11 eV higher than the closed shell. That is too near for DD-RSH-CAM to settle the spin. At the closed shell's structure instead, the triplet lies 0.17 eV higher than the closed shell. No state with opposed spins and no net moment was sought.", "The charge +1 is stable by only 0.07 eV, which is within this method's error, so it may not be stable at all.", "Separate calculations, on this crystal or similar ones, suggest that, at a charge of −2, −3 or −4, the vacancy may have a lower structure than this search found, in which an atom of another element has left its own site for the empty one. So the values that this is estimated to change most aren't given, and others may be off by some tenths of an eV. The other values and notes are for the structures that were found, which may persist behind a barrier that wasn't calculated.", "The remaining notes are on the crystal's structure and ground state.", "The crystal lies 14 meV per atom above another structure of this formula, one built by analogy with a form of IrSbS, in space group Pca2_1."]}, "run_times": {"this_property": ["Our DFT code, r²SCAN DFPT permittivity and Born charges with their ground state (12 atoms, 5×5×5 k-mesh, further k-points of its own for the field's response): 12 s on 16 vCPUs (AMD EPYC).", "Our DFT code, RPA@r²SCAN dielectric matrix at one q-point with its ground state (12 atoms, 4 k-points, 759 empty bands, 150 eV screening cutoff): 11 s on 16 vCPUs (Intel Xeon).", "Our DFT code, DD-RSH-CAM single point (12 atoms, 54 k-points): 27 s on 16 vCPUs (Intel Xeon).", "Our DFT code, DD-RSH-CAM's screened stand-in single point with band energies (12 atoms, 54 k-points, bands at 5 k-points): 51 s on 16 vCPUs (AMD EPYC).", "Our DFT code, r²SCAN single point (12 atoms, 54 k-points): 9 s on 4 vCPUs (Intel Xeon).", "Our DFT code, HSE06 single point with band energies (12 atoms, 54 k-points, bands at 5 k-points): 49 s on 16 vCPUs (AMD EPYC).", "Our DFT code, r²SCAN single point with band energies (12 atoms, 5×5×5 k-mesh, bands at 4 k-points): 8 s on 4 vCPUs (Intel Xeon).", "Our DFT code, r²SCAN DFPT Γ-point phonons, permittivity and Born charges with their ground state (12 atoms, 5×5×5 k-mesh, further k-points of its own for the field's response): 25 s on 16 vCPUs (AMD EPYC).", "pydefect, finite-size charge corrections, 36 runs: 2 to 4 s each on 4 vCPUs (AMD EPYC), summing to 89 s.", "Our DFT code, r²SCAN relaxation of a supercell's atoms, to compare its spins, 2 runs (47 atoms, 1 k-point): 2.9 min (5 steps) and 11 min (spin-polarised, 7 steps) on 4 vCPUs (Intel Xeon).", "Our DFT code, DD-RSH-CAM single point of a supercell, to compare its spins, 3 runs (47 atoms, 1 k-point): from 60 s to 7.2 min (spin-polarised) on 4 vCPUs (Intel Xeon), summing to 12 min.", "Its runs, timed or not, include those on the perfect crystal, and the semilocal search for the defect's structures."]}}